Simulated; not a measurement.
{"formula": "MgHg3S4", "space_group": "P-43m", "property": "piezoelectric response", "method": {"name": "r²SCAN+rVV10, from the Berry phases and stresses of strained cells, the Born charges and the vibrations at Γ, at 0 K, with the response to a field in r²SCAN", "program": "dft", "known_error": "In our tests of r²SCAN on three crystals like wurtzite, d₃₃ was 2 to 20% from the measured one, and a soft crystal's coefficients, or those whose electrons' and atoms' parts largely cancel, can be much further off."}, "notes": ["The coefficients are the independent ones of one domain, in Voigt's notation, with x along a and y in the plane of a and b. e is for a held strain, and d for a free crystal.", "The values leave out spin–orbit coupling.", "The remaining notes are on the crystal's structure and ground state.", "Without spin–orbit coupling, a narrow gap in r²SCAN+rVV10 of a compound of Sb, Te, Hg or Tl can be too wide as well as too narrow."], "caution": "Some of these results are doubtful; see the notes after them.", "structure": {"cell": {"a": 5.83}, "sites": [["Mg", "1a", 0, 0, 0], ["Hg", "3c", 0, 0.5, 0.5], ["S", "4e", 0.2422, 0.2422, 0.2422]], "relaxed_in": "r²SCAN+rVV10", "starting_structure": "a calculated one from the Alexandria database"}, "values": {"largest_longitudinal_e_C_per_m2": 0.78, "largest_longitudinal_d_pC_per_N": 18.1, "largest_shear_d_pC_per_N": 31.4, "size_of_hydrostatic_d_pC_per_N": 0.0, "largest_longitudinal_g_mV_m_per_N": 107, "largest_thickness_coupling_k2_percent": 4.4, "largest_shear_thickness_coupling_k2_percent": 12.5, "largest_clamped_film_e31f_C_per_m2": 0.8, "largest_harvesting_figure_GPa": 4.1, "e_C_per_m2": {"e14": 0.68}, "d_pC_per_N": {"d14": 31.4}, "elastic_constants_GPa": {"C11": 72.0, "C12": 56.5, "C44": 21.5}}, "ground_state": {"method": "r²SCAN+rVV10", "program": "dft", "energy_above_hull_meV_per_atom": 54, "magnetic_order": "none"}, "notes_on_the_results": {"notes": ["The longitudinal e is largest in size along [111], at +0.78 C/m². Of that, −0.89 comes from the electrons with the atoms held, and +1.67 from the atoms' shifts.", "A plate's most nearly longitudinal thickness vibration has a coupling k² of up to 4.4%, with the plate's normal along [111]. Along it, the static permittivity with the cell held is 16.7, and the stiffness against stretching is 90 GPa. A shear thickness vibration's k² is up to 12.5%, with the normal along [110]. Its motion is along (x, y, z) = (0.00, 0.00, 1.00), with an e of 0.68 C/m² in size and a stiffness at zero field of 21.5 GPa. The static permittivity along that normal is 16.7.", "In a film that its substrate holds in the plane, the transverse coefficient e₃₁,f, which is the charge on its faces for a stretch in the plane, is up to 0.80 C/m² in size, with the film's normal along [111]. With that normal, e₃₁,f is −0.80 C/m² for any stretch in the plane. Of the −0.80, +0.91 comes from the electrons with the atoms held, and −1.71 from the atoms' shifts. The harvesting figure e₃₁,f²/ε is up to 4.1 GPa, with the normal along [111], where the film's relative permittivity is 17.5.", "In size, the largest longitudinal d is 18.1 pC/N, along [111]. The largest voltage coefficient g of a plate with electrodes on its faces, which is d over the free crystal's permittivity, both along its normal, is 107 mV m/N, along [111]. The largest shear coefficient of any cut is 31.4 pC/N in size, with the field along [001], and the shear in the plane normal to the field. The crystal isn't polar, so an equal pressure on all sides gives no polarisation.", "The lowest vibration at Γ, at 15 cm⁻¹, is too near zero to tell whether the crystal would distort."]}, "run_times": {"this_property": ["r²SCAN+rVV10 finite-difference Γ-point phonons with their ground state (8 atoms, 256 k-points): 28 s on 16 vCPUs (AMD EPYC).", "r²SCAN DFPT permittivity and Born charges with their ground state (8 atoms, 256 k-points, 9×9×9 k-mesh for the density and further k-points of its own for the field's response): 37 s on 16 vCPUs (AMD EPYC).", "r²SCAN+rVV10 single point with Berry-phase polarisation (8 atoms, 8×8×8 k-mesh): 2.3 min on 4 vCPUs (Intel Xeon).", "r²SCAN+rVV10 single point with Berry-phase polarisation, 2 runs (8 atoms, 8×8×8 k-mesh): 20 to 26 s each on 16 vCPUs (AMD EPYC).", "Together these used 39 vCPU-minutes."]}}